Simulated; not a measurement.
{"formula": "K2InPuF8", "space_group": "I-4m2", "property": "relaxed structure and formation energy", "method": {"name": "r²SCAN", "program": "dft", "known_error": "On compounds of Pa to Cm in our tests, with or without rVV10, it missed over 50 measured formation enthalpies by 0.07 to 0.08 eV per atom and 147 volumes by 2.2% on average."}, "notes": ["A learned potential took the relaxation's first steps, and DFT finished it. No distortion of lower symmetry was looked for, except any that an order of spins or orbitals brings, so the crystal may be unstable against one.", "The values with spin–orbit coupling rest on a further run, with no atom moved and the spins started along c. All the others leave it out. With Pa to Cm we haven't tested the coupling's effect on the formation energy against measurement, and it can differ much between functionals and between programs.", "The hull is built from a list of measured and predicted phases of these elements, in the same method. Most of those were relaxed by a learned potential and then loosely by DFT, which in a few left the potential's cell as it was.", "In our tests the cohesive energies of Th to Cm missed by up to 1 eV per atom.", "The density takes Pu's mass number as 244.", "A label such as K1 counts that element's sites, in the structure's order.", "The formation energy is relative to bcc K, tetragonal In, distorted δ-Pu (not its usual form, antiferromagnetic in r²SCAN, unlike the real metal) and F₂ molecules.", "Our list of phases has no other structure of this formula, so none was compared.", "A partly filled 5f shell has several states in r²SCAN, and a calculation can end in one that is up to 0.1 eV per atom above the lowest, with another gap and another ranking of the magnetic orders.", "The moments on plutonium are the spins alone, without the orbital moment, which opposes the spin and is usually as large or larger. The real moments on plutonium, and their order, may be quite different, or they may vanish. With five 5f electrons plutonium's real moment is about 1 μB at most, and with six it is zero, so a larger spin here doesn't mean a larger real moment.", "Plutonium has no stable isotope, so this crystal is radioactive.", "With spin–orbit coupling a gap in r²SCAN is usually too narrow, so it needn't be nearer the real one than the gap without.", "r²SCAN can choose the wrong magnetic order, or give one to a crystal that really has none."], "caution": "Some of these results are doubtful; see the notes after them.", "values": {"formation_energy_eV_per_atom": -3.318, "energy_above_hull_meV_per_atom": 68, "cohesive_energy_eV_per_atom": 4.52, "band_gap_eV": 1.01, "gap_is_direct": false, "least_direct_gap_eV": 1.03, "density_g_per_cm3": 5.38, "volume_Å3_per_atom": 15.16, "magnetic_order": "ferromagnetic", "kind_of_order_is_decided_in_this_method": false, "net_moment_μB_per_formula_unit": 5.0, "formation_energy_with_spin_orbit_eV_per_atom": -3.306, "band_gap_with_spin_orbit_eV": 0.71, "dimensions_of_bonding": 3, "is_polar": false, "nearest_neighbours_Å": {"In–F": 2.24, "Pu–F": 2.4, "K–F": 2.59}, "neighbours": {"K1": "8 F at 2.63 Å [distorted KF₈ cube]", "K2": "8 F at 2.59 Å [KF₈ cube]", "In": "8 F at 2.24 Å [InF₈ cube]", "Pu": "8 F at 2.40 Å [PuF₈ cube]", "F": "1 In at 2.24 Å, 1 Pu at 2.40 Å and 2 K at 2.59 and 2.63 Å"}, "shortest_distances_of_other_pairs_Å": {"K–K": 3.96, "K–In": 3.96, "K–Pu": 3.96, "In–Pu": 3.96}, "lowest_mixture_of_other_formulas": [{"formula": "K2InF5", "space_group": "Pnma", "share_of_atoms": 0.667, "formation_energy_eV_per_atom": -2.983, "structure_is_by_analogy": true}, {"formula": "PuF3", "space_group": "P6_3cm", "share_of_atoms": 0.333, "formation_energy_eV_per_atom": -4.194, "structure_is_by_analogy": true}], "energy_above_that_mixture_meV_per_atom": 68}, "structure": {"cell": {"a": 5.804, "c": 10.801}, "sites": [["K", "2a", 0, 0, 0], ["K", "2c", 0, 0.5, 0.25], ["In", "2b", 0, 0, 0.5], ["Pu", "2d", 0, 0.5, 0.75], ["F", "16j", 0.2082, 0.2355, 0.6203]], "relaxed_in": "r²SCAN", "before_relaxation": {"source": "a calculated one from the Alexandria database", "space_group": "I-4m2", "cell": {"a": 5.878, "c": 10.931}, "sites": [["K", "2a", 0, 0, 0], ["K", "2c", 0, 0.5, 0.25], ["In", "2b", 0, 0, 0.5], ["Pu", "2d", 0, 0.5, 0.75], ["F", "16j", 0.2076, 0.239, 0.6214]]}}, "notes_on_the_results": {"notes": ["Another state ties with parallel spins, which are shown by convention.", "Through its 8 F, In shares edges with 4 Pu. Through its 8 F, Pu shares edges with 4 In. That count leaves out K.", "The magnetic order is undecided, since the lowest states are too close to rank with confidence.", "A distortion to a lower symmetry strains the crystal by up to 1.4% and shifts atoms by up to 0.07 Å, which is averaged out in the structure that is given. Before that averaging, Pu has 8 F (4 at 2.36 and 4 at 2.45 Å).", "The band gap is indirect, from the zone-boundary point k = (0, 0, 1) to the zone-boundary point k = (0.5, 0.5, 0). Both edges of the gap belong to the majority spin. The least direct gap within one spin lies at the zone-boundary point k = (0.5, 0.5, 0). r²SCAN puts the filled 5f levels of plutonium too high and the empty ones too low, so the real gap may be much wider than r²SCAN's, as it was by 1.5 to 2 eV in our tests of three dioxides. Here k is in the reciprocal axes of the conventional cell."]}, "run_times": {"relaxation_and_ground_state": ["The learned potential PET-OMat, first guess at the structure, which DFT may not use (12 atoms): 12 s on 4 vCPUs (AMD EPYC).", "r²SCAN single point, 8 runs (spin-polarised): from 11 s (12 atoms, 75 k-points, light settings) to 60 s (24 atoms, 64 k-points, light settings) on 4 vCPUs (AMD EPYC), summing to 3.6 min.", "r²SCAN single point, 6 runs (spin-polarised): from 12 s to 2.2 min (both of those: 24 atoms, 64 k-points, light settings) on 16 vCPUs, summing to 4.5 min.", "r²SCAN relaxation, 3 runs (spin-polarised): from 30 s (12 atoms, 200 k-points, 5 steps) to 2.5 min (24 atoms, 60 k-points, 9 steps) on 16 vCPUs, summing to 4.2 min.", "r²SCAN single point with band energies, 2 runs (12 atoms, 200 k-points, spin-polarised): 23 s (bands at 67 k-points) and 49 s (bands at 8 k-points) on 16 vCPUs.", "r²SCAN single point with band energies (12 atoms, 32 k-points, bands at 14 k-points, spin-polarised): 20 s on 4 vCPUs (AMD EPYC).", "r²SCAN+SOC single point with band energies, 2 runs (12 atoms, 32 k-points): 92 s (with a search for the band edges over many further k-points) and 2.6 min (bands at 14 k-points) on 16 vCPUs (Intel Xeon).", "Together these used 4.0 vCPU-hours."]}}